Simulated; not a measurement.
{"formula": "Sr2Al3Si", "space_group": "Pmm2", "property": "orbital make-up of the electronic states", "method": {"name": "r²SCAN, with Löwdin's projections of the states", "program": "our DFT code", "known_error": "In our tests on 61 crystals, our DFT code and VASP agreed within 0.05 eV on a centre and 1 point on a share nine times in ten, but another choice of orbitals often changes a share by 10 to 60% of itself, and typically moves a centre by 0.1 eV, or by 0.3 for an early metal's d and 0.7 for a metal's p."}, "notes": ["Our DFT code projects the states on free atoms' orbitals, made orthogonal by Löwdin's method, and our own script averages over energy, so counts and shares are approximate.", "A shell's centre is the mean energy of the middle 80% of its filled states, over all its element's atoms, and its marks are the means around their 10% and 90% points. Its count includes its share of the bonds, so a formally empty shell has one too.", "Energies are from the Fermi level, and states are counted down to −17 eV. A shell may have gaps between its marks, so its centre is a mean and needn't be a level. Weight in a distant band can pull a mark far out, and the centre too.", "Densities of states are of both spins, and are converged to about 5%, except beside narrow peaks and in dips. Those at the Fermi level are averaged over about 0.1 eV, so beside a steep edge they take in its tail.", "The rest of the states lies in shells that aren't named, such as most elements' outer s, or in no orbital, as between the atoms. Most metals' empty p shells aren't projected on, so their neighbours' counts and shares take in part of that weight.", "The empty d shell of Sr is projected on for the shares, and not for the counts.", "The d shell of Sr is wide enough to take in part of the neighbours' states, so its weight at the Fermi level can be too high."], "values": {"filled_shells": {"Al 3p": {"electrons_per_atom": 2.6, "centre_eV": -2.21, "lower_mark_eV": -6.1, "upper_mark_eV": -0.5}, "Si 3p": {"electrons_per_atom": 3.4, "centre_eV": -2.63, "lower_mark_eV": -5.4, "upper_mark_eV": -1.1}}, "states_at_the_fermi_level_per_eV_per_atom": 0.31, "mean_states_per_eV_per_atom_in_ranges_from_the_fermi_level": {"−1.5 to 0 eV": 0.49, "−0.3 to 0 eV": 0.29, "0 to 0.3 eV": 0.35, "0 to 1.5 eV": 0.37}, "shares_at_the_fermi_level_percent": {"Sr 4d": 45, "Al 3p": 40, "Si 3p": 7, "the rest": 7}, "states_at_the_fermi_level_per_eV_per_atom_of_its_element": {"Sr 4d": 0.43, "Al 3p": 0.25, "Si 3p": 0.14}}, "structure": {"cell": {"a": 4.379, "b": 4.814, "c": 7.58}, "sites": [["Sr", "1a", 0, 0, 0], ["Sr", "1c", 0.5, 0, 0.491], ["Al", "1b", 0, 0.5, 0.3261], ["Al", "1b", 0, 0.5, 0.6646], ["Al", "1d", 0.5, 0.5, 0.8336], ["Si", "1d", 0.5, 0.5, 0.1606]], "relaxed_in": "r²SCAN", "starting_structure": "a calculated one from the Alexandria database"}, "ground_state": {"method": "r²SCAN", "program": "our DFT code", "energy_above_hull_meV_per_atom": 13, "magnetic_order": "none"}, "notes_on_the_results": {"notes": ["Within 1.5 eV of the Fermi level the density of states, per eV and atom and averaged over about 0.1 eV, is highest (0.72) at −1.45 eV. It stays above half of that from −2.98 to −0.33 eV, which reaches beyond those 1.5 eV. Within 1.5 eV of the Fermi level it is lowest (0.29) at −0.15 eV."]}, "run_times": {"this_property": ["Our DFT code, r²SCAN single point with density of states, 2 runs (6 atoms, 320 k-points, 1,890-point k-mesh for the density of states): 17 to 18 s each on 16 vCPUs (AMD EPYC).", "Of these, the runs added for the analysis of the shells (methods run: r²SCAN) used 4.8 vCPU-minutes.", "Of these, the runs added for the analysis of the Fermi level (methods run: r²SCAN) used 4.5 vCPU-minutes.", "A calculation may also rest on runs that weren't added for it."]}}